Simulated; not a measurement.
{"formula": "WSeS", "space_group": "P-6m2", "property": "point defect", "of": {"defect": "Ho on W's site", "site": ["W", "1a", 0, 0, 0]}, "method": {"name": "r²SCAN+rVV10 supercell at one k-point, searched from several starting structures in PBEsol, corrected for its size, and set against HSE06's band edges, with the 4f electrons of Ho held in the core, as many as Ho³⁺ has", "program": "VASP 6.6.1, with our DFT code for the band edges and the permittivity, and pydefect 0.10.1 for the correction", "known_error": "This sort of defect wasn't checked systematically, but donors' levels deeper than 0.1 eV were 0.4 eV from measured ones on average, and anion vacancies' 0.6 eV; any level at which the 4f shell of Ho gains or loses an electron is missing, and so is any charge that needs one; formation energies were 0.5 eV off for Schottky and Frenkel pairs, nearly all in halides, and a like calculation of neutral oxygen vacancies was 0.8 eV off."}, "notes": ["The 4f electrons of Ho are held in the core, so any band edge, level or trapping that they would bring is left out.", "The remaining notes are on the crystal's structure and ground state.", "With spin–orbit coupling a gap in r²SCAN+rVV10 is usually too narrow, so it needn't be nearer the real one than the gap without."], "caution": "Some of these results are doubtful; see the notes after them.", "structure": {"cell": {"a": 3.232, "c": 12.826}, "sites": [["W", "1a", 0, 0, 0], ["W", "1d", "1/3", "2/3", 0.5], ["Se", "2g", 0, 0, 0.3682], ["S", "2h", "1/3", "2/3", 0.1203]], "relaxed_in": "r²SCAN+rVV10", "starting_structure": "a calculated one from the Alexandria database"}, "values": {"host_band_gap_eV": 1.18, "stable_charges": [0, -1], "further_charges_may_be_stable": true, "transition_levels": [{"charges": "0/-1", "above_valence_band_eV": 0.09, "below_conduction_band_eV": 1.09, "kind": "shallow acceptor"}], "formation_energy_with_fermi_level_at_valence_band_top_eV": {"0": 3.47, "-1": 3.56}, "formation_energy_with_fermi_level_in_mid_gap_eV": null, "growth_for_these_energies": {"favours_the_defect": "most", "chemical_potentials_from_elements_at_0_K_eV": {"Ho": -5.55, "W": -1.84}, "in_equilibrium_with": ["the phases into which the crystal would decompose, in its place", "elemental Se", "solid WSe₂ from the Materials Project", "solid Ho₈Se₁₅ (structure by analogy)"]}}, "ground_state": {"method": "r²SCAN+rVV10", "program": "our DFT code", "energy_above_hull_meV_per_atom": 13, "magnetic_order": "none"}, "notes_on_the_results": {"notes": ["Charges from +1 to −1 were calculated, in a supercell of 54 atoms whose images lie 9.7 Å apart. There, at one mean-value k-point, away from Γ, VASP relaxed ten defect structures with PBEsol, and then, with r²SCAN+rVV10, the best at each charge that the defect held. A relaxation stops, often at its first step in the second functional, once it is predicted to gain under 4 meV more in the first or 8 meV in the second, and that gain is counted. One that runs out of steps may have up to 50 meV left. The size correction (after Kumagai and Oba) uses a static permittivity of 6.0 to 14.1 by axis. Of two sites it is on the one that is lowest at a charge of −1, by 1.37 eV in PBEsol. Its other charges were started only there, and on another site its levels may differ.", "Aligned by the mean electrostatic potential, HSE06's valence-band top lies 0.21 eV below r²SCAN+rVV10's, and its conduction-band bottom 0.10 eV above r²SCAN+rVV10's, whose gap is 0.87 eV with the supercell's settings. These values leave out spin–orbit coupling, which narrows the ground state's gap by 0.11 eV. Unless it is said below, a deep level stays put while those edges move, so its depth changes by that edge's shift.", "The level (0/−1) is shallow: no deeper state of its hole was found by a search that began in PBEsol, and a hydrogen-like model with a calculated band mass of 0.74 free-electron masses binds it by roughly 0.09 eV.", "At a charge of −1, it has 6 S at 2.59 Å, where W had 6 S at 2.42 Å.", "These energies put the crystal 13 meV per atom above its competing phases of other formulas, which is within the functional's error, so it is taken as level with them, which narrows the chemical potentials' range or fixes them.", "These numbers aren't settled, and are only for information. In mid-gap the formation energy came out at 2.97 eV.", "With the Fermi level at the valence-band top, the formation energy is 4.08 eV at a charge of +1. By these runs that charge is never stable, and in a larger cell the defect may not keep it.", "No charge more negative than −1 was calculated, though it may reach one, so a level may be missing, and the formation energy too high. This Ho has three valence electrons fewer than the W that it replaces, so the defect could take electrons as far as a charge of −3, and may well have further acceptor levels. Only the nearest neighbours are listed, so longer bonds may be left out.", "The remaining notes are on the crystal's structure and ground state.", "The crystal's relaxation began in space group P3m1 with 6 atoms in the primitive cell, and ended within 0.03 Å of the higher symmetry of space group P-6m2.", "At its size, the gap in r²SCAN+rVV10 is typically 20 to 40% too narrow, by our tests, and can be under half the real one."]}, "run_times": {"this_property": ["Our DFT code, r²SCAN single point, 2 runs (6 atoms): 5 s (98 k-points) and 6 s (432 k-points) on 4 vCPUs (AMD EPYC).", "Our DFT code, r²SCAN single point with band energies, 3 runs (6 atoms): from 6 s (243 k-points, bands at 4 k-points) to 14 s (300 k-points, bands at 124 k-points) on 4 vCPUs (AMD EPYC), summing to 28 s.", "Our DFT code, HSE06 single point with band energies (6 atoms, 243 k-points, bands at 1 k-point): 45 s on 16 vCPUs (AMD EPYC).", "Our DFT code, HSE06 single point (6 atoms, 243 k-points): 25 s on 16 vCPUs (AMD EPYC).", "Our DFT code, r²SCAN DFPT Γ-point phonons, permittivity and Born charges with their ground state (6 atoms, 300 k-points, further k-points of its own for the field's response): 20 s on 16 vCPUs (AMD EPYC).", "pydefect, finite-size charge corrections, 11 runs: 2 to 4 s each on 4 vCPUs, summing to 26 s.", "Its runs, timed or not, include those on the perfect crystal, and any on an element, but not those behind its hull of competing phases."]}}